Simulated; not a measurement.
{"formula": "BaNi2Al9", "space_group": "P6/mmm", "property": "Raman spectrum", "method": {"name": "harmonic modes at Γ, from force constants by perturbation theory in r²SCAN", "program": "The DFT code, with our own scripts for the modes and their symmetries", "known_error": "In our tests on 8 metals, half of 23 measured Raman lines were met within 2.1%, but three were 13 to 15% off."}, "notes": ["The lines' areas aren't calculated.", "The k-points can move a metal's low modes far: in our tests a denser mesh raised one by half in one metal, and made a large imaginary one real in another."], "caution": "Some of these results are doubtful; see the notes after them.", "values": {"lines_allowed_by_symmetry": 5, "strongest_line_cm-1": null, "strongest_line_percent_of_area": null, "strongest_line_efficiency_1e-9_per_cm_per_sr": null, "total_efficiency_1e-9_per_cm_per_sr": null, "lines": [{"frequency_cm-1": 203, "symmetry": "E2g", "kinetic_energy_and_motion": "Al 76%, Ni 24%"}, {"frequency_cm-1": 243, "symmetry": "E1g", "kinetic_energy_and_motion": "Al 100%"}, {"frequency_cm-1": 245, "symmetry": "E2g", "kinetic_energy_and_motion": "Ni 58%, Al 42%"}, {"frequency_cm-1": 270, "symmetry": "E2g", "kinetic_energy_and_motion": "Al 82%, Ni 18%"}, {"frequency_cm-1": 314, "symmetry": "A1g", "kinetic_energy_and_motion": "Al 100%"}], "optical_modes_by_where_symmetry_allows_them": {"Raman": "A1g + E1g + 3E2g", "infrared": "3A2u + 5E1u", "neither Raman nor infrared": "A2g + 2B1g + 2B1u + 2B2u + 2E2u"}}, "structure": {"cell": {"a": 7.907, "c": 3.954}, "sites": [["Ba", "1a", 0, 0, 0], ["Ni", "2c", "1/3", "2/3", 0], ["Al", "3f", 0.5, 0, 0], ["Al", "6m", 0.2145, 0.429, 0.5]], "relaxed_in": "r²SCAN", "starting_structure": "a calculated one from the Materials Project"}, "ground_state": {"method": "r²SCAN", "program": "dft", "energy_above_hull_meV_per_atom": 0, "magnetic_order": "none"}, "notes_on_the_results": {"notes": ["In r²SCAN the crystal has no gap, so any laser would be in resonance.", "A separate calculation of its harmonic spectrum, by frozen waves, found no imaginary mode at its own wavevectors."]}, "run_times": {"this_property": ["r²SCAN DFPT Γ-point phonons with their ground state (12 atoms, 637 k-points): 9.6 min on 16 vCPUs (AMD EPYC)."]}}